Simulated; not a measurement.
{"formula": "La3SbO7", "space_group": "P-1", "property": "Bader charges", "method": {"name": "r²SCAN, with Bader's analysis of the density", "program": "our DFT code", "known_error": "In our tests on over 100 crystals, our DFT code's and VASP's mean charges of an element differed by 0.01 e in the median, and by about 0.3 e at most, in perchlorates, where our DFT code's match a calculation with all the electrons."}, "notes": ["A Bader charge is not an oxidation state: in a salt it's usually smaller, and in an alloy it also counts how the atoms share the space.", "Our own script averages the atoms' charges, and gives any maximum of the density on a bond between two like atoms of a non-metal or metalloid to those atoms.", "The values leave out spin–orbit coupling.", "The remaining notes are on the crystal's structure and ground state.", "The gap in r²SCAN is typically 20 to 30% too narrow, by our tests."], "structure": {"cell": {"a": 6.716, "b": 6.735, "c": 7.866, "alpha": 73.1, "beta": 89.93, "gamma": 82.54}, "sites": [["La", "2i", 0.2527, 0.484, 0.3815], ["La", "2i", 0.2583, 0.4741, 0.8801], ["La", "2i", 0.4622, 0.9958, 0.2522], ["Sb", "1a", 0, 0, 0], ["Sb", "1b", 0, 0, 0.5], ["O", "2i", 0.0738, 0.6861, 0.602], ["O", "2i", 0.0756, 0.6904, 0.0525], ["O", "2i", 0.0799, 0.9506, 0.263], ["O", "2i", 0.2775, 0.0616, 0.5136], ["O", "2i", 0.2793, 0.0614, 0.9566], ["O", "2i", 0.4346, 0.3594, 0.1646], ["O", "2i", 0.4469, 0.3659, 0.6551]], "relaxed_in": "r²SCAN", "starting_structure": "a guess, made by putting other elements into another crystal's structure, and relaxing or resizing it with learned potentials"}, "values": {"mean_charges_e": {"La": 2.16, "Sb": 3.03, "O": -1.36}, "mean_basin_volumes_Å3": {"La": 18.7, "Sb": 9.4, "O": 14.7}}, "ground_state": {"method": "r²SCAN", "program": "our DFT code", "energy_above_hull_meV_per_atom": 16, "magnetic_order": "none"}, "notes_on_the_results": {"notes": ["The remaining notes are on the crystal's structure and ground state.", "The crystal lies 16 meV per atom above another structure of this formula, one from the Materials Project in space group Cmcm."]}, "run_times": {"this_property": ["Our DFT code, r²SCAN single point with Bader charges (22 atoms, 120 k-points): 20 s on 16 vCPUs (AMD EPYC)."]}}